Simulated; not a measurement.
{"property": "XPS core-level shifts at a defect", "host": "cubic BN", "formula": "BN", "space_group": "F-43m", "defect": "Be on a site of B next to Si on a site of B", "symbol": "Be_B–Si_B(0)", "charge": 0, "series": ["Core-level shifts of Be in cubic BN", "Core-level shifts of Si in cubic BN", "Core-level shifts of the host's atoms around a guest on a site of B next to Si on a site of B in cubic BN"], "method": "Every value is calculated by DFT, and not measured, in the plane-wave PAW program VASP 6.6.1. The cell has 216 sites, on a lattice from r²SCAN in our DFT code, with one mean-value k-point, a cutoff of 410 eV and the PAW files B_GW, Be_GW, N and Si_GW. The start is the lowest state of this charge in an earlier search of many sites, shapes and spins, in r²SCAN and HSE06. Its relaxation is in the meta-GGA r²SCAN, as a closed shell. That state's bonds, charges and core levels are used to choose at most three atoms, within 5.5 Å of the defect. On that structure, r²SCAN, the screened hybrid HSE06 and the GGA PBEsol give each one's binding energy as the difference of two total energies (ΔSCF), without and with a whole core hole. Its electron leaves the cell, the valence electrons relax, and the atoms and the other core electrons are held. The hole has no spin, and there is no spin–orbit coupling. Such an energy holds a constant of the PAW file, so only its shift is given, from a reference in the same supercell. Our own code aligns each cell with the perfect one by its far atoms' core levels, and takes out the potential of a charged defect's images, as Kumagai and Oba's point charges (Phys. Rev. B 89, 195205) in the crystal's calculated static permittivity. Bader charges are from critic2, with the smooth valence density summed in the whole density's basins, so they can differ from all-electron ones. The warm-ups start from neutral atoms' density, which in a charged cell draws a harmless warning from VASP's mixer (BRMIX).", "definitions": "A positive shift is to a higher binding energy. It's that between two peaks of one sample, with one Fermi level, in the limit of few defects. A defect that moves the Fermi level also moves all the peaks together, which isn't counted. A charged defect's own potential is counted, with no screening by free carriers or by a nearby defect of the other sign. The initial-state part is from the Kohn–Sham core level in the ground state, and the screening part is the rest, which is negative where the electrons screen the hole better than at the reference. The final state is the one that an SCF with a closed shell reached, and there are no satellites, widths or intensities. Few atoms lie beside a dilute defect, so a shift doesn't show that its peak could be seen. A small v is a vacancy.", "lab_check": "This method missed its lab check, whose mark was a mean miss of 25%. On 36 shifts of a host's atom with one or two known bonds changed, r²SCAN's mean miss was 0.63 eV, or 56% of the measured shifts' mean size (59% in HSE06 and 52% in PBEsol). Of the 34 that were measured at 0.3 eV or more, it gave 33 the right sign and 1 almost no shift, but it gave the smaller shift of Si–H in silicon the wrong sign. All are lines of O, C, Si, Ge or As, so no metal's line was checked, and none was measured at a lone defect in a bulk crystal. They are of the same bond at a surface, at an interface or in a film, where its strain, screening and charge differ. Our shift was too large in 13 of the 14 where our defect was charged (mostly O–H), and too small in 15 of the 22 where it was neutral. On 6 shifts between two forms of a guest, mostly in heavily doped or implanted samples, r²SCAN's mean miss was 2.55 eV (89%), with every sign right. Most of that miss is from two shifts in SiO₂ between forms of opposite charge, which it made about 2.5 times too large.", "known_error": "In our tests in r²SCAN, a cell about twice as large moved 35 shifts at 16 charged defects by a mean 0.02 eV (1.5% of their mean size) and at most 0.08, and 12 shifts at 6 neutral ones by a mean 0.04 eV (6%) and at most 0.15, at a deep defect in silicon. A cutoff of 600 eV with harder PAW files for the light elements moved 20 shifts by a mean 0.01 eV (0.7%). Like atoms' core levels in the perfect cells differ by up to 0.04 eV, and mostly by under 0.01, so a shift of under 0.1 eV means little. Searching 61 defects again, with three times the random moves, found a lower state at 7 of their 183 stable charges (4%).", "notes": ["For Be 1s, r²SCAN's initial-state shifts are rough, and so are its screening parts. The whole shifts aren't affected.", "In our tests on a few gas molecules, the frozen core of this PAW file for Si made Si 2p shifts about 10% larger than all-electron ΔSCF's in PySCF with bonds to F or Cl, and about 20% with bonds to O."], "lines": [{"line": "Be 1s", "atom": "Be1", "which": "the defect's own Be", "neighbours_in_r²SCAN": "4 N at 1.62 to 1.66 Å", "Bader_charge_in_r²SCAN_e": 1.66, "against": "the line of Be_B(-1) in the same crystal", "shift_eV": {"r²SCAN": 0.88, "HSE06": 0.89, "PBEsol": 0.87}, "agreement_between_methods": "The three methods agree on the sign. They span 0.02 eV, or 2% of their mean size.", "parts_in_r²SCAN_eV": {"initial_state": 0.87, "screening": 0.01}, "alignment_and_images_included_in_r²SCAN_eV": 0.62, "reference_sites_in_r²SCAN": [{"neighbours": "4 N at 1.65 Å", "Bader_charge_e": 1.66}]}, {"line": "Si 2p", "atom": "Si2", "which": "the defect's own Si", "neighbours_in_r²SCAN": "4 N at 1.65 to 1.69 Å", "Bader_charge_in_r²SCAN_e": 3.08, "against": "the line of Si_B(+1) in the same crystal", "shift_eV": {"r²SCAN": -0.81, "HSE06": -0.81, "PBEsol": -0.81}, "agreement_between_methods": "The three methods agree on the sign. They span 0.00 eV, or 0% of their mean size.", "parts_in_r²SCAN_eV": {"initial_state": -0.81, "screening": 0.0}, "alignment_and_images_included_in_r²SCAN_eV": -0.53, "reference_sites_in_r²SCAN": [{"neighbours": "4 N at 1.68 Å", "Bader_charge_e": 3.08}]}, {"line": "N 1s", "atom": "N6", "which": "the N whose bonds the defect changes most, or one of several such, which is on or near a site of its own, 1.7 Å from the nearest part of the defect", "neighbours_in_r²SCAN": "2 B at 1.53 Å, 1 Si at 1.65 Å and 1 Be at 1.66 Å", "Bader_charge_in_r²SCAN_e": -2.29, "against": "the line of N in the perfect crystal", "shift_eV": {"r²SCAN": -0.51, "HSE06": -0.54, "PBEsol": -0.52}, "agreement_between_methods": "The three methods agree on the sign. They span 0.03 eV, or 6% of their mean size.", "parts_in_r²SCAN_eV": {"initial_state": -0.68, "screening": 0.17}, "alignment_and_images_included_in_r²SCAN_eV": 0.09, "reference_sites_in_r²SCAN": [{"neighbours": "4 B at 1.56 Å", "Bader_charge_e": -2.19}]}], "structure_in_r²SCAN": {"shape": "One Be lies on a 4-fold site of B, with 4 N at 1.62 to 1.66 Å. One Si lies on a 4-fold site of B, with 4 N at 1.65 to 1.69 Å. Those two atoms are 2.59 Å apart.", "largest_force_eV_per_Å": 0.03, "triplet_above_the_closed_shell_at_this_structure_and_k_point_eV": 5.5, "nearest_and_most_shifted_atoms": {"columns": "atom, x, y and z (Å from the defect's middle), Bader charge (e), and initial-state shift (eV; B 1s, Be 1s, N 1s and Si 2p) from its own site in the perfect crystal, or for one of the defect's own atoms from its reference", "rows": ["Be1 -0.916 0.008 0.916 +1.66 +0.87", "Si2 0.916 -0.008 -0.916 +3.08 -0.81", "N3 -1.838 -0.959 1.838 -2.25 -1.26", "N4 -1.828 0.957 -0.079 -2.25 -1.06", "N5 0.080 0.957 1.828 -2.25 -1.06", "N6 0.002 -1.034 -0.001 -2.29 -0.68", "N7 -0.041 0.972 -1.901 -2.25 +0.36", "N8 1.901 0.972 0.042 -2.25 +0.36", "N9 1.904 -0.964 -1.904 -2.25 +0.38", "B10 -2.685 -0.021 2.685 +2.20 -0.33", "B11 -2.683 1.808 0.861 +2.20 -0.25", "B12 -0.861 1.808 2.683 +2.20 -0.25", "B13 -0.899 -1.808 2.688 +2.20 -0.27", "B14 -2.688 -1.808 0.900 +2.20 -0.27", "B15 -2.686 0.021 -0.928 +2.20 -0.20", "B16 0.929 0.021 2.686 +2.20 -0.20", "B17 0.929 1.841 -2.769 +2.20 +0.36"]}, "references": {"Be_B(-1)": "One Be lies on a 4-fold site of B, with 4 N at 1.65 Å.", "Si_B(+1)": "One Si lies on a 4-fold site of B, with 4 N at 1.68 Å."}, "primitive_cell_Å": ["1.8049 -1.8049 0.0000", "-1.8049 0.0000 -1.8049", "1.8049 1.8049 0.0000"], "supercell_matrix": [[-3, 0, 3], [-3, 0, -3], [-3, -6, -3]], "nearest_image_Å": 10.8}, "run_times": ["r²SCAN relaxation in VASP, with core levels and a triplet's single point, 3 runs (216 atoms): 248 to 377 s each on 16 vCPUs (AMD EPYC, Intel Xeon).", "r²SCAN relaxation of the perfect cell in VASP, with core levels (216 atoms): 154 s on 16 vCPUs (AMD EPYC).", "r²SCAN single point in VASP, and its Bader charges in critic2, 4 runs (216 atoms): 103 to 182 s each on 16 vCPUs (AMD EPYC, Intel Xeon).", "r²SCAN single points without a core hole and with each, in VASP, from a semilocal warm-up, 4 runs (216 atoms): 181 to 446 s each on 16 vCPUs (AMD EPYC).", "HSE06 single point without a core hole, in VASP, from a semilocal warm-up, 4 runs (216 atoms): 357 to 667 s each on 16 vCPUs (AMD EPYC, Intel Xeon).", "HSE06 single point with a core hole, in VASP, from a semilocal warm-up, 6 runs (216 atoms): 319 to 755 s each on 16 vCPUs (AMD EPYC, Intel Xeon).", "PBEsol single points without a core hole and with each, in VASP, from a semilocal warm-up, 4 runs (216 atoms): 101 to 347 s each on 16 vCPUs (AMD EPYC, Intel Xeon).", "PBEsol single point without a core hole, in VASP, from a semilocal warm-up (216 atoms): 150 s on 16 vCPUs (AMD EPYC)."]}